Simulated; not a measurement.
{"property": "adsorption energy", "adsorbate": "Ru(C6H6)(chd)", "adsorbate_name": "(benzene)(1,3-cyclohexadiene)ruthenium", "adsorbate_formula": "C12H14Ru", "surface": "TiN(111), with a full layer of O in the places of the next N, and H on one O in three", "series": ["Adsorption of compounds of Ru on TiN(111), with a full layer of O in the places of the next N, and H on one O in three, changing the ligands", "Adsorption of Ru(C6H6)(chd) on the metals, nitrides and oxides that meet in selective deposition, changing the surface", "Adsorption of Ru(C6H6)(chd) on TiN(111), changing how the surface is ended"], "definition": "The energy of the slab with one adsorbate, less those of the relaxed clean slab and the free adsorbate, so that a negative one means binding. It has no zero-point, thermal or spin–orbit term.", "method": "Plane-wave PAW DFT, with a dipole correction and Gaussian smearing of 0.2 eV, extrapolated to none. r²SCAN+rVV10 relaxed the slabs at a cutoff of 570 eV with a shifted 2×2 mesh, and their energies are single points with a shifted 3×3 mesh. rev-vdW-DF2 and vdW-DF2 each relaxed the lowest structure and its references again, with no search of its own (so a looser form may be lower in it) and with the slab scaled to its own lattice, at 510 eV (570 for vdW-DF2). The free adsorbate is in a box, at Γ with 0.01 eV of smearing, relaxed from a conformer that the learned potential OrbMol chose. The DFT code's cutoffs are the middle of a smooth edge, and its single points have its search for lower electronic states. The slab's runs have no spin, and that with the adsorbate was tested for a magnetic state.", "slab": "The slab was cut from the bulk crystal, with 7 atomic layers, of which 4 are Ti. The lowest 3 are held at the bulk's places. A held layer of O covers its back. Its cell has 48 Ti, 36 N, 24 O and 4 H, and one adsorbate on one side, which is 1.08 per nm².", "search": "The learned potential PET-MAD with D3 and another learned potential proposed poses from 240 starts and 48 further moves. DFT took a few steps in 14 trials, and went on to relax 3. The search was for the whole molecule, and didn't look for its reactions, whose products may lie much lower. A further search with PET-MAD, from 80 more starts, let the molecule's ligands slip on its metal, and DFT's trials include its best whole poses. Starts were put in contact, so a barrier may lie between the gas and a structure here.", "known_errors": "This sort of face wasn't checked against measurements. On others r²SCAN+rVV10 mostly bound small adsorbates too strongly, with mean errors of 23% for atoms, radicals and CO on bare metals, 31% for other molecules there and 41% on bare conducting compounds. Against the RPA on its own structures, on Cu, Ru, Mo and TiN, r²SCAN+rVV10 bound molecules more strongly by 0.42 eV on average (44%, in 38 cases), and atoms and radicals by 0.45 eV (12%, in 17). rev-vdW-DF2 did so by 21% and 13%. In 70 random cases, two searches that were at least as thorough as this one differed by over 0.05 eV in five (by up to 1.2 eV, or about 50%), and in a sixth only one of them found a minimum with the molecule whole. So a lower structure is missed in a few per cent or more. In 25 cases, 1.3 to 2 times the area moved the energy by 0.02 eV on average (1%), and 0.19 at most. On ten metallic faces two more held layers moved CO's and O's energies by 0.06 eV on average (2%), and by 0.13 at most.", "notes": ["The full, ordered layer is an idealised ending."], "adsorption_energy_eV": {"r²SCAN+rVV10": -0.96, "rev-vdW-DF2": -0.82, "vdW-DF2": -0.8}, "agreement": "The 3 functionals agree on the sign. They span 0.16 eV, or 17% of r²SCAN+rVV10's value.", "log10_of_the_desorption_rate_per_s": {"about": "Only an estimate, which takes the binding energy for the barrier. Its prefactor of 1e16 per second is assumed, and could be off by two or three powers of ten. Each 0.1 eV of error in the energy is about another, and r²SCAN+rVV10 mostly binds too strongly, so the true rate is probably higher, and may lie outside the range. A reaction may come first.", "150 °C": {"r²SCAN+rVV10": 5, "range_over_the_functionals": [5, 6]}, "300 °C": {"r²SCAN+rVV10": 8, "range_over_the_functionals": [8, 9]}}, "in_r²SCAN+rVV10": {"geometry": {"about": "A bond here is a distance within 0.4 Å of the sum of two covalent radii, or 0.3 Å with H.", "binding": "No atom of it is within bonding distance of the surface, and it has no ordinary hydrogen bond.", "pair_that_comes_nearest_to_a_bond_ang": {"adsorbate Ru to surface H": 2.72}, "height_of_its_lowest_C_over_the_outermost_O_ang": 2.82, "its_most_changed_bonds_free_and_adsorbed_ang": {"Ru–C": [[2.211, 2.265], [2.242, 2.211], [2.24, 2.263], [2.128, 2.14]], "C–C": [[1.42, 1.406], [1.412, 1.425], [1.418, 1.413], [1.419, 1.424]]}, "largest_move_in_the_slab_but_for_H_ang": {"O": 0.02}, "shortest_distance_to_its_periodic_images_ang": 4.16}, "parts_of_the_energy_eV": {"straining_the_slab": 0.02, "straining_the_adsorbate": 0.03, "between_its_periodic_images_without_the_slab": -0.03, "joining_the_two_in_those_shapes": -0.98}, "rVV10's_term_within_the_whole_eV": -0.57, "bader_charges_e": {"net_on_the_adsorbate's_atoms": 0.04}, "dipole_of_the_free_adsorbate_debye": 1.5, "work_function_clean_and_covered_eV": [3.53, 3.56], "other_relaxed_structures": [{"binding": "No atom of it is within bonding distance of the surface, and it has no ordinary hydrogen bond.", "energy_from_the_same_zero_eV": -0.91}], "structure": {"about": "In Å, from the slab's nearest atom, with z along the outward normal.", "cell_ang": [[10.347, 0.0, 0.0], [-5.174, 8.961, 0.0], [0.0, 0.0, 31.0]], "adsorbate": ["Ru 2.58 1.61 3.82", "C 3.24 -0.35 2.90", "C 1.82 -0.28 2.85", "C 1.10 -0.01 4.03", "C 1.77 0.14 5.28", "C 3.18 0.09 5.32", "C 3.91 -0.13 4.12", "H 3.81 -0.52 1.99", "H 1.30 -0.41 1.91", "H 0.02 0.09 3.99", "H 1.21 0.36 6.18", "H 3.70 0.26 6.26", "H 4.99 -0.11 4.15", "C 3.45 4.12 5.35", "C 1.91 4.19 5.33", "C 1.36 3.36 4.19", "C 1.95 3.43 2.89", "C 3.38 3.38 2.90", "C 3.94 3.25 4.21", "H 3.88 5.13 5.26", "H 3.80 3.72 6.29", "H 1.50 3.82 6.28", "H 1.57 5.23 5.24", "H 0.28 3.21 4.22", "H 1.38 3.43 1.97", "H 3.96 3.33 1.99", "H 5.00 3.01 4.25"], "nearest_atoms_of_the_slab": ["O 0.00 0.00 0.00", "O 5.17 2.99 -0.01", "H 2.59 1.51 1.11", "O 0.00 3.00 0.00", "O 5.17 0.00 0.00", "O 2.58 -1.49 -0.01", "O 2.58 4.49 -0.02", "O 2.59 1.50 0.12", "H 5.18 -3.02 1.08", "H -0.01 -3.00 1.08", "Ti 3.48 3.05 -1.02", "Ti 3.48 -0.05 -1.03", "Ti 0.90 -1.42 -1.03", "Ti 0.90 4.42 -1.04", "O 5.17 -2.99 0.11", "O 0.00 -2.99 0.11", "Ti 0.79 1.50 -1.01", "Ti 6.08 4.42 -1.03", "Ti 6.07 -1.42 -1.02"]}}, "as_the_other_functionals_relaxed_it": {"rev-vdW-DF2": {"lattice_longer_by_percent": 0.1, "distance_from_its_Ru_to_H_ang": 2.74}, "vdW-DF2": {"lattice_longer_by_percent": 2.5, "distance_from_its_Ru_to_H_ang": 2.86}}, "orbital_levels_from_the_vacuum_eV": {"about": "An empty level within 1.2 eV of the vacuum is left out.", "r²SCAN+rVV10": {"free_adsorbate": {"highest_filled": -4.54}}}, "runs_below": "They are those on the slab with its adsorbate, and any that ran out of memory. The references' had like inputs, and are left out with their warnings. The first steps were stopped after six on purpose, which the DFT code can call a failure.", "run_times": ["relaxations with a learned potential, and not DFT (139 atoms): 65 s on one shared H100.", "search for poses with the learned potential PET-MAD-S 1.6.0 and D3, 2 runs (139 atoms): 1,542 to 2,121 s each on 16 vCPUs (AMD EPYC).", "r²SCAN+rVV10 first steps from several poses in the DFT code, 4 runs (139 atoms): 690 to 1,766 s each on 8 vCPUs (AMD EPYC, Intel Xeon).", "r²SCAN+rVV10 relaxation, 4 runs (139 atoms): 366 to 688 s each on 8 vCPUs (AMD EPYC).", "r²SCAN+rVV10 single point (139 atoms): 1,258 s on 16 vCPUs (AMD EPYC).", "r²SCAN+rVV10 single point, 2 runs (139 atoms): 727 to 788 s each on 8 vCPUs (AMD EPYC, Intel Xeon).", "run in the DFT code that needed more memory: 444 s on 8 vCPUs (AMD EPYC).", "rev-vdW-DF2 relaxation (139 atoms): 489 s on 8 vCPUs (AMD EPYC).", "rev-vdW-DF2 single point (139 atoms): 151 s on 8 vCPUs (AMD EPYC).", "vdW-DF2 relaxation (139 atoms): 850 s on 8 vCPUs (AMD EPYC).", "vdW-DF2 single point (139 atoms): 105 s on 16 vCPUs (AMD EPYC)."]}